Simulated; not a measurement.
{"formula": "LaAuSb2", "space_group": "P4/nmm", "property": "Bader charges", "method": {"name": "r²SCAN+rVV10, with Bader's analysis of the density", "program": "our DFT code", "known_error": "In our tests on over 100 crystals, our DFT code's and VASP's mean charges of an element differed by 0.01 e in the median, and by about 0.3 e at most, in perchlorates, where our DFT code's match a calculation with all the electrons."}, "notes": ["Sites are numbered by element in the order of the structure's list, and are given only where an element's atoms differ by 0.05 e or more.", "A Bader charge is not an oxidation state: in a salt it's usually smaller, and in an alloy it also counts how the atoms share the space.", "Our own script averages the atoms' charges, and gives any maximum of the density on a bond between two like atoms of a non-metal or metalloid to those atoms.", "Electrons between the atoms, as in an electride, count as an atom's unless the density has a maximum there.", "The values leave out spin–orbit coupling."], "caution": "The crystal's structure or ground state is in some doubt; see the notes after the results.", "values": {"mean_charges_e": {"La": 1.52, "Au": -0.57, "Sb": -0.47}, "charges_of_unlike_sites_e": {"Sb1": -0.57, "Sb2": -0.38}, "mean_basin_volumes_Å3": {"La": 22.4, "Au": 22.4, "Sb": 29.7}}, "structure": {"origin_choice": 2, "cell": {"a": 4.436, "c": 10.594}, "sites": [["La", "2c", 0.25, 0.25, 0.2545], ["Au", "2a", 0.75, 0.25, 0], ["Sb", "2b", 0.75, 0.25, 0.5], ["Sb", "2c", 0.25, 0.25, 0.8319]], "relaxed_in": "r²SCAN+rVV10", "starting_structure": "a measured one from the Crystallography Open Database"}, "ground_state": {"method": "r²SCAN+rVV10", "program": "our DFT code", "energy_above_hull_meV_per_atom": 30, "magnetic_order": "none"}, "notes_on_the_results": {"notes": ["The remaining notes are on the crystal's structure and ground state.", "Learned potentials relaxed some other structures of this formula and put them higher, and DFT didn't calculate them, so one may still be lower."]}, "run_times": {"this_property": ["Our DFT code, r²SCAN+rVV10 single point with Bader charges (8 atoms, 432 k-points): 26 s on 4 vCPUs (AMD EPYC)."]}}